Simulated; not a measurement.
{"formula": "K3Ge(OH)S3·H2O", "space_group": "P-1", "property": "point defect", "of": {"defect": "O vacancy", "site": ["O", "2i", 0.4577, 0.5071, 0.2101]}, "method": {"name": "DD-RSH-CAM supercell at one k-point, with the atoms held where r²SCAN left them after a search in PBEsol, and corrected for its size", "program": "VASP 6.6.1, with our DFT code for the band gap and the permittivities, and pydefect 0.10.1 for the correction", "known_error": "Seven anion vacancies' levels were 0.2 eV from measured ones on average."}, "notes": ["Only the nearest neighbours are listed, so longer bonds may be left out.", "In our tests on nine oxides of Zn, Cd or main-group metals, DD-RSH-CAM's gap was always wider than the measured one, by 0.7 eV on average. So this gap may be too wide, and levels may lie nearer one edge or both than is given.", "The remaining notes are on the crystal's structure and ground state.", "The gap in r²SCAN is typically 20 to 30% too narrow, by our tests."], "caution": "Some of these results are doubtful; see the notes after them.", "values": {"host_band_gap_eV": 5.85, "stable_charges": [2, 0], "further_charges_may_be_stable": true, "transition_levels": [{"charges": "+2/0", "above_valence_band_eV": 2.23, "below_conduction_band_eV": 3.63}]}, "structure": {"cell": {"a": 6.683, "b": 7.471, "c": 10.013, "alpha": 87.54, "beta": 82.14, "gamma": 69.63}, "sites": [["K", "2i", 0.1111, 0.3785, 0.2272], ["K", "2i", 0.2524, 0.7367, 0.4432], ["K", "2i", 0.2597, 0.8573, 0.0594], ["Ge", "2i", 0.3062, 0.1111, 0.7253], ["O", "2i", 0.3997, 0.0032, 0.2915], ["O", "2i", 0.4577, 0.5071, 0.2101], ["H", "2i", 0.3556, 0.0796, 0.3751], ["H", "2i", 0.4365, 0.4328, 0.8279], ["H", "2i", 0.4462, 0.6199, 0.7652], ["S", "2i", 0.1645, 0.8863, 0.7432], ["S", "2i", 0.2293, 0.2967, 0.5506], ["S", "2i", 0.2292, 0.271, 0.9148]], "relaxed_in": "r²SCAN", "starting_structure": "a calculated one from the Materials Project"}, "ground_state": {"method": "r²SCAN", "program": "our DFT code", "energy_above_hull_meV_per_atom": 0, "magnetic_order": "none"}, "notes_on_the_results": {"notes": ["Charges from +2 to 0 were calculated, in a supercell of 72 atoms whose images lie 11.6 Å apart. There, at one mean-value k-point, away from Γ, VASP relaxed eight defect structures with PBEsol, and then, with r²SCAN, the best at each charge that the defect held. A relaxation stops, often at its first step in the second functional, once it is predicted to gain under 4 meV more in the first or 8 meV in the second, and that gain is counted. One that runs out of steps may have up to 50 meV left. The size correction (after Kumagai and Oba) uses a static permittivity of 6.3 to 11.6 by axis. Of two sites it is on the one that is lowest at a charge of +2, by 0.03 eV in PBEsol. Its other charges were started only there, and on another site its levels may differ.", "VASP then ran DD-RSH-CAM on three of the defect's structures and on the perfect cell, with the atoms held. Those are the states that were stable in r²SCAN or might become so, and the hybrid hasn't tested any other charge. The valence-band top is the perfect cell's highest level, moved by r²SCAN's step from its k-point to the true top, and the gap of 5.9 eV is DD-RSH-CAM's by our DFT code. DD-RSH-CAM's share of exact exchange falls from 100% at short range to 33% at long range, which is the inverse of the crystal's electronic permittivity, and is half way between at 0.4 Å.", "As the Fermi level rises through the gap, the defect's charge goes from +2 to 0. (+2/0) lies 2.23 eV above the valence-band top and 3.63 eV below the conduction-band bottom. It takes more than one electron at once (negative U), and there the charge +1 lies 1.17 eV higher. No negative state was found to be stable in the gap.", "Counting from the valence-band top, the study from r²SCAN's energies, in HSE06's gap of 4.3 eV, has (+2/0) at 1.17 eV. That puts (+2/0) 3.10 eV below HSE06's conduction-band bottom.", "At a charge of +2, one H atom nearby moves 1.0 Å away from the site, and then has 1 S at 1.35 Å, while one other H atom moves 0.7 Å away from the site. At a charge of 0, its 2 nearest H (at first 0.99 Å away) move about 0.55 Å inwards.", "At a charge of +2, DD-RSH-CAM leaves a force of 1.4 eV/Å, net of any in the perfect cell, on an atom, so that state might gain up to some tenths of an eV by relaxing.", "No run was made at a negative charge, since the search stops where PBEsol shows no level of the defect's own for more electrons, so such a state isn't ruled out.", "The study in r²SCAN has these doubts, which the hybrid hasn't tested. With the Fermi level at the valence-band top, S on O's site and a distant vacancy of S together cost 0.6 eV less, so there this vacancy may turn into such a pair."]}, "run_times": {"this_property": ["Our DFT code, r²SCAN DFPT permittivity and Born charges with their ground state (24 atoms, 24 k-points, further k-points of its own for the field's response): 20 s on 16 vCPUs (AMD EPYC).", "Our DFT code, RPA@r²SCAN dielectric matrix at one q-point with its ground state (24 atoms, 2 k-points, 1,937 empty bands, 150 eV screening cutoff): 88 s on 16 vCPUs (Intel Xeon).", "Our DFT code, DD-RSH-CAM single point (24 atoms, 12 k-points): 2.0 min on 16 vCPUs (Intel Xeon).", "Our DFT code, r²SCAN single point (24 atoms, 24 k-points): 13 s on 4 vCPUs (Intel Xeon).", "Our DFT code, HSE06 single point (24 atoms, 12 k-points): 52 s on 16 vCPUs (AMD EPYC).", "Our DFT code, r²SCAN single point with band energies (24 atoms, 48 k-points, bands at 4 k-points): 10 s on 16 vCPUs (Intel Xeon).", "Our DFT code, r²SCAN DFPT Γ-point phonons, permittivity and Born charges with their ground state (24 atoms, 24 k-points, further k-points of its own for the field's response): 80 s on 16 vCPUs (Intel Xeon).", "pydefect, finite-size charge corrections, 9 runs: 2 to 3 s each on 4 vCPUs, summing to 24 s.", "Its runs, timed or not, include those on the perfect crystal, and the semilocal search for the defect's structures."]}}